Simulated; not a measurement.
{"formula": "C16H28O2S2Si4", "space_group": "P-1", "property": "band gap", "method": {"name": "HSE06, without phonons or spin–orbit coupling, but for the values that name the coupling", "program": "dft", "known_error": "In our tests on crystals of molecules or rare-gas atoms, HSE06's gap was 2 to 4.6 eV narrower than our G₀W₀'s and 3.8 narrower than one measured band gap, though 0.3 above one edge of absorption."}, "notes": ["Coordinates of k are in the reciprocal axes of the conventional cell."], "structure": {"cell": {"a": 6.631, "b": 8.067, "c": 11.296, "alpha": 73.63, "beta": 72.96, "gamma": 73.69}, "sites": [["H", "2i", -0.0198, 0.2994, 0.3584], ["H", "2i", 0.0033, 0.3437, 0.5699], ["H", "2i", 0.0733, 0.3712, 0.7774], ["H", "2i", 0.1312, 0.2156, 0.2225], ["H", "2i", 0.1282, 0.0775, 0.3755], ["H", "2i", 0.1325, 0.8929, 0.2128], ["H", "2i", 0.1889, 0.5136, 0.9218], ["H", "2i", 0.1932, 0.8426, 0.0623], ["H", "2i", 0.2125, 0.2853, 0.9889], ["H", "2i", 0.2365, 0.7895, 0.746], ["H", "2i", 0.3402, 0.9745, 0.0906], ["H", "2i", 0.3612, 0.8472, 0.8427], ["H", "2i", 0.3554, 0.4078, 0.0299], ["H", "2i", 0.3443, 0.9813, 0.6909], ["Si", "2i", 0.366, 0.2885, 0.3241], ["Si", "2i", 0.4665, 0.6592, 0.1828], ["C", "2i", 0.1297, 0.2123, 0.3201], ["C", "2i", 0.1637, 0.325, 0.5841], ["C", "2i", 0.202, 0.3401, 0.6968], ["C", "2i", 0.2644, 0.8606, 0.1326], ["C", "2i", 0.302, 0.3914, 0.9519], ["C", "2i", 0.3495, 0.2882, 0.4918], ["C", "2i", 0.37, 0.8447, 0.745], ["C", "2i", 0.4184, 0.3139, 0.6938], ["O", "2i", 0.3411, 0.4946, 0.2412], ["S", "2i", 0.4308, 0.7303, 0.4504]], "relaxed_in": "r²SCAN+rVV10", "starting_structure": "a measured one from the Crystallography Open Database"}, "values": {"band_gap_eV": 4.76, "gap_type": "direct", "valence_top_at": "zone-boundary point k = (0.5, 0.5, 0)", "conduction_bottom_at": "zone-boundary point k = (0.5, 0.5, 0)", "least_direct_gap_eV": 4.76, "band_gap_with_spin_orbit_eV": 4.76}, "ground_state": {"method": "r²SCAN+rVV10", "program": "dft", "energy_above_hull_meV_per_atom": 119, "band_gap_eV": 4.02, "magnetic_order": "none"}, "notes_on_the_results": {"notes": ["The conduction bands are as low at the zone-boundary point k = (0, 0.5, 0.5), to within 0.01 eV.", "Spin–orbit coupling doesn't change the gap in r²SCAN on this structure, and so is taken not to change HSE06's."]}, "run_times": {"this_property": ["HSE06 single point with band energies (52 atoms, 12 k-points, bands at 7 k-points): 18 s on 16 vCPUs (AMD EPYC).", "r²SCAN single point, 2 runs (52 atoms): 7 s (18 k-points) and 41 s (90 k-points) on 16 vCPUs.", "r²SCAN single point with band energies, 3 runs (52 atoms, 18 k-points): from 9 s (bands at 15 k-points) to 20 s (bands at 111 k-points) on 16 vCPUs (AMD EPYC), summing to 43 s.", "r²SCAN+SOC single point with band energies (52 atoms, 18 k-points, with a search for the band edges over many further k-points): 34 s on 16 vCPUs (AMD EPYC).", "Together these used 38 vCPU-minutes.", "Of these, the runs added for a study of the band edges with spin–orbit coupling (methods run: r²SCAN, r²SCAN+SOC) used 33 vCPU-minutes.", "A calculation may also rest on runs that weren't added for it."]}}